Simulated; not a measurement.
{"formula": "BaAl2Si2O8", "space_group": "C2/c", "property": "elastic stiffness", "method": {"name": "r²SCAN, from the stresses under strains of about 1% with the atoms relaxed, at 0 K", "program": "dft", "known_error": "In our tests of r²SCAN on semiconductors and insulators without moments, the bulk modulus was typically 6% from the measured one (167 crystals), and the shear modulus 4%, mostly too high (57)."}, "notes": ["The constants are the independent ones, in Voigt's notation, with x along a and y in the plane of a and b.", "The first three moduli are a polycrystal's, as Hill's means of Reuss's and Voigt's bounds, and they give the sound speeds and the Debye temperature. The hydrostatic bulk modulus is a single crystal's, in the limit of zero pressure. The minimum conductivity is Cahill's estimate of what vibrations alone would carry in the same solid fully disordered, at high temperature, and isn't the crystal's.", "An elastically stable crystal can still have unstable vibrations.", "The remaining notes are on the crystal's structure and ground state.", "The gap in r²SCAN is typically 20 to 30% too narrow, by our tests."], "structure": {"cell": {"a": 13.31, "b": 13.079, "c": 8.657, "beta": 100.89}, "sites": [["Ba", "8f", 0.1856, 0.25, 0.2173], ["Al", "8f", 0.0768, 0.1273, 0.534], ["Al", "8f", 0.1332, 0.4331, 0.8907], ["Si", "8f", 0.0763, 0.3648, 0.5251], ["Si", "8f", 0.1416, 0.0688, 0.9019], ["O", "8f", 0.0467, 0.3712, 0.9891], ["O", "8f", 0.0557, 0.1192, 0.9897], ["O", "8f", 0.1069, 0.25, 0.4762], ["O", "8f", 0.1175, 0.4356, 0.3967], ["O", "8f", 0.1309, 0.054, 0.402], ["O", "8f", 0.1353, 0.3863, 0.7033], ["O", "8f", 0.1395, 0.1137, 0.7275], ["O", "8f", 0.2496, 0.1123, 0.0028]], "relaxed_in": "r²SCAN", "starting_structure": "a calculated one from the Materials Project"}, "values": {"bulk_modulus_GPa": 90.6, "shear_modulus_GPa": 38.3, "young_modulus_GPa": 101, "poisson_ratio": 0.31, "elastically_stable": true, "elastic_constants_GPa": {"C11": 154, "C12": 43.9, "C13": 71.3, "C22": 189, "C23": 60.9, "C33": 125, "C44": 37.4, "C55": 44.9, "C66": 25.8, "C15": 18.2, "C25": -15.5, "C35": 2.6, "C46": -3.9}, "density_g_per_cm3": 3.37, "hydrostatic_bulk_modulus_GPa": 90.1, "bulk_modulus_bounds_GPa": [90.1, 91.0], "shear_modulus_bounds_GPa": [35.6, 41.0], "universal_anisotropy_index": 0.78, "bulk_over_shear_modulus": 2.37, "young_moduli_along_x_y_z_GPa": [105, 150, 82.5], "linear_compressibilities_along_x_y_z_per_TPa": [3.67, 2.94, 4.49], "longitudinal_sound_speed_km_per_s": 6.48, "transverse_sound_speed_km_per_s": 3.37, "mean_sound_speed_km_per_s": 3.77, "debye_temperature_K": 463, "minimum_lattice_thermal_conductivity_W_per_m_K": 1.3}, "measured": ["Measured: Poisson's ratio 0.32 (celsian, 298 K).", "Measured: Young's modulus 100 GPa (celsian, 298 K, flexure modulus).", "Measured: Young's modulus 100 GPa (celsian, ceramic, 298 K, flexural modulus, flexure).", "Measured: density 3.37 g/cm³ (barium feldspar).", "Measured: density 3.37 g/cm³ (celsian, given as specific gravity)."], "ground_state": {"method": "r²SCAN", "program": "dft", "energy_above_hull_meV_per_atom": 0, "magnetic_order": "none"}, "run_times": {"this_property": ["r²SCAN relaxation in a fixed cell for the elastic constants, 9 runs (52 atoms, 30 k-points): from 38 s to 63 s (both of those: 5 steps) on 16 vCPUs, summing to 7.3 min."]}}